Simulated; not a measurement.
{"step": "Al(N(CH3)2)3Br* → Al(N(CH3)2)2Br* + N(CH3)2*", "face": "Al₃Ti(110)", "about": "Part of a network of reactions for the thermal atomic layer deposition of Al3Ti on itself. The slab was cut from the crystal at rev-vdW-DF2's lattice (a = 3.833, c = 8.610 Å), and is 8.1 Å thick, with its lowest 57% of atoms held and Al outermost. In rev-vdW-DF2 it had the lowest surface energy of 23 endings of 9 low-index faces that aren't polar, each in its smallest cell, at chemical potentials midway between those of the film's equilibria with its two neighbouring solids. In rev-vdW-DF2's tests of this slab with Cl, CO and an adatom, a finer k-mesh than the energies' moved an energy of adsorption by up to 0.03 eV (1.9%), a wider cell (where the site was the same) by 0.007 eV (0.5%), and more held layers by 0.07 eV (4.5%), where the percentages are of those energies' mean size.", "method": "Plane-wave PAW DFT in our DFT code. rev-vdW-DF2 made the structures and vibrations, from starts that learned potentials proposed, and r²SCAN+rVV10, optB88-vdW and RPBE are single points on those structures. optB88-vdW is close kin to rev-vdW-DF2, so their agreement shows little, and RPBE has no dispersion, so it binds large fragments too weakly. A star marks what is adsorbed. Each fragment is alone in its cell on a clean face, where a film that grows is crowded and rough. Energies are electronic, with no zero-point energy unless they say so. The slab is Al88Ti24, with its lowest 64 atoms held, in a cell of 1.87 nm² by 27.5 Å, with a dipole correction. Its k-mesh is 2×2 shifted for structures and 2×2 shifted for energies, which are extrapolated from a Gaussian smearing of 0.2 eV. Each energy had a search for lower electronic states. rev-vdW-DF2's also tested for a magnet, and the other methods have spin only where it found one. Wavenumbers are with the slab held still, so by the reduced mass the stretch of a bond to one of its atoms is too low, by up to about half where that atom is much the lighter. Reactants and products are each at their lowest found, and apart, from runs that aren't among those timed here. Atoms count as bonded within 1.22 times the sum of their covalent radii plus 0.1 Å, and hollows of different stacking aren't told apart.", "search": "The learned potential PET-MAD began 18 scans and 40 guesses with the bonds half made, and refined the lowest, which it also tried at 24 other places. Another learned potential climbed from 32 copies of the lowest tops. DFT tried 2 of the lowest paths, and a lower one may exist. Moves between sites and conformers are taken to be faster than the step. One calculator jumped between all these structures, which is the likely cause of any warning on its trajectory's energy.", "known_errors": ["Against 15 barriers of small molecules on Ru, Rh, Ir and NiAl, derived from measurements (three are those of functionals that match molecular beams, one of them RPBE), the mean absolute error was 0.41 eV (46% of the mean size) in rev-vdW-DF2, 0.50 (55%) in r²SCAN+rVV10, 0.35 (39%) in optB88-vdW and 0.16 (18%) in RPBE. On average rev-vdW-DF2 put the 7 from the gas 0.56 eV (77%) too low, the 5 splittings on the surface 0.29 eV (31%) too low and the 3 recombinations 0.28 eV (22%) too high. In rev-vdW-DF2, 29 differences between them of over 0.2 eV (0.87 on average) were 58% off, and 86% had the right sign. So rev-vdW-DF2 missed our pass mark (0.2 eV and 25%, with differences under 50% off and 85% right in sign). RPBE met it. Trends between faces are barely tested. No measured case had a halogen, a precursor or a large ligand, or was on Mo or a silicide.", "In all 26 whole reactions that were checked against tabulated enthalpies (of metal halides, carbonyls and RuO₄), all four methods put the way from the gaseous precursor to the film too far uphill, by a mean 1.6 to 1.9 eV a molecule (47% to 57% of the mean size). Their spread doesn't show this error, and how it's shared among the steps is unknown.", "A random 162 steps were searched again on PET-MAD alone, about three times as hard and from another seed. In rev-vdW-DF2 its top was over 0.1 eV lower (about 14% of a typical barrier) in 24, and that much higher in 11. Only 10 of the lower ones were converged saddles that lead to the products, and those were at most 0.5 eV lower.", "As a test of the program alone, VASP made r²SCAN+rVV10 single points on the same structures for 1099 steps of smaller fragments without spin. Its barriers differed from our DFT code's by a mean 0.004 eV (0.6% of their mean size), and by at most 0.03."], "outcome": "The top is a saddle that was converged on DFT's forces, with a negative curvature along its mode. DFT relaxations from its two sides gave the structures before and after it. Those could stop at 0.05 eV/Å, so either may be a shelf and no true minimum.", "top_above_the_reactants_eV": {"rev-vdW-DF2": 0.45, "r²SCAN+rVV10": 0.48, "optB88-vdW": 0.5, "RPBE": 0.43, "range": "0.07 eV, 15% of their mean size (0.05 eV without RPBE)"}, "reaction_energy_eV": {"rev-vdW-DF2": -0.96, "r²SCAN+rVV10": -1.04, "optB88-vdW": -0.86, "RPBE": -1.13, "range": "0.27 eV, 27% of their mean size (0.18 eV without RPBE)", "signs": "agree"}, "rates": {"about": "By transition-state theory, at kT/h over the highest in free energy of the top and the two sides, with no tunnelling, diffusion or count of equivalent paths. Where two fragments meet, a constant is per site, and is to be multiplied by both coverages. The adsorbate's atoms vibrate harmonically on a rigid slab, with imaginary modes and those under 50 cm⁻¹ raised to that, which understates the entropy of what is loosely bound.", "°C": [200, 300, 400], "forward": {"rev-vdW-DF2_zero_point_change_to_the_top_eV": -0.07, "rev-vdW-DF2_prefactor_over_the_top_at_300_°C_per_s": "7.7e+12", "log10_rate_constant_per_s": {"rev-vdW-DF2": [8.8, 9.6, 10.1], "r²SCAN+rVV10": [8.5, 9.3, 9.9], "optB88-vdW": [8.2, 9.1, 9.7], "RPBE": [8.9, 9.7, 10.2], "range": [0.7, 0.6, 0.5], "range_without_RPBE": [0.6, 0.5, 0.4]}}, "backward": {"rev-vdW-DF2_zero_point_change_to_the_top_eV": -0.03, "rev-vdW-DF2_prefactor_over_the_top_at_300_°C_per_s": "2.8e+12", "log10_rate_constant_per_s": {"rev-vdW-DF2": [-2.3, 0.3, 2.1], "r²SCAN+rVV10": [-3.4, -0.7, 1.3], "optB88-vdW": [-1.8, 0.7, 2.4], "RPBE": [-3.9, -1.1, 0.9], "range": [2.1, 1.8, 1.5], "range_without_RPBE": [1.6, 1.4, 1.1]}}}, "in_rev-vdW-DF2": {"apart": {"Al(N(CH3)2)3Br*": "Al to 1 Al; N to 1 Al (×3)", "Al(N(CH3)2)2Br*": "Al to 4 Al and 1 Ti; N to 1 Al (×2)", "N(CH3)2*": "N to 2 Al"}, "along_the_path": {"before": {"eV_against_the_top_on_the_structures_mesh": -0.45, "parting_Al1–N16_Å": 2.02, "bonded": "Al to 1 Al; N to 1 Al (×3)"}, "top": {"eV_against_the_top_on_the_structures_mesh": 0.0, "parting_Al1–N16_Å": 2.89, "bonded": "Al to 2 Al; N to 1 Al (×3)"}, "after": {"eV_against_the_top_on_the_structures_mesh": -0.15, "parting_Al1–N16_Å": 3.88, "bonded": "Al to 2 Al and 1 Ti; N to 1 Al (×3)"}}, "at_the_top": {"bonds_to_the_slab_Å": {"Al1–Al(s)": [2.88, 2.93], "N7–Al(s)": [2.0], "N16–Al(s)": [1.89], "N25–Al(s)": [2.01]}, "own_bonds_Å": {"Al1–Br2": 2.39, "Al1–N7": 2.01, "C3–N7": 1.48, "N7–C8": 1.48, "C12–N16": 1.46, "N16–C17": 1.46, "Al1–N25": 1.97, "C21–N25": 1.48, "N25–C26": 1.48}, "bader_charge_e": -1.64, "bader_charges_e": {"Al1": 1.74, "Br2": -0.76, "C3": 0.29, "N7": -1.5, "C8": 0.27, "C12": 0.32, "N16": -1.35, "C17": 0.32, "C21": 0.28, "N25": -1.52, "C26": 0.29}, "work_function_eV": {"clean": 4.31, "with_it": 4.27}, "largest_move_of_a_slab_atom_Å": 0.28, "wavenumbers_cm-1": "62i 49 60 65 82 101 109 138 155 163 167 188 196 204 209 228 238 243 246 265 291 297 299 311 318 345 362 380 463 485 503 512 525 876 887 905 1005 1015 1024 1060 1064 1069 1080 1091 1096 1115 1127 1131 1193 1198 1201 1373 1374 1378 1387 1398 1402 1404 1405 1408 1421 1424 1426 1429 1436 1445 1446 1455 1461 2824 2849 2853 2856 2862 2906 2909 2918 2941 2946 2955 2958 2967 2971 2982 3014 3027 3047", "structure_Å": "Al1 0.00 0.00 2.09; Br2 0.26 0.47 4.42; C3 -2.86 -0.72 2.94; H4 -2.88 -1.75 2.56; H5 -3.90 -0.35 2.91; H6 -2.51 -0.72 3.99; N7 -2.00 0.14 2.10; C8 -2.32 1.54 2.48; H9 -3.38 1.78 2.26; H10 -2.14 1.69 3.56; H11 -1.69 2.25 1.92; C12 2.17 2.67 2.69; H13 2.95 3.44 2.49; H14 2.02 2.61 3.78; H15 1.23 3.04 2.26; N16 2.54 1.37 2.14; C17 3.63 0.82 2.95; H18 4.49 1.51 3.00; H19 3.99 -0.13 2.54; H20 3.28 0.64 3.99; C21 1.80 -2.11 2.54; H22 2.12 -3.16 2.41; H23 1.91 -1.85 3.61; H24 2.47 -1.48 1.95; N25 0.40 -1.93 2.11; C26 -0.42 -2.88 2.90; H27 0.04 -3.88 2.86; H28 -1.43 -2.97 2.48; H29 -0.49 -2.56 3.96; Al(s) -2.17 -0.29 0.15; Al(s) 0.07 -2.11 0.14; Al(s) 2.58 1.20 0.26"}}, "notes": ["Whatever has over nine atoms other than H is in a wider cell than the rest. Each energy is taken against its own cell's clean slab."], "run_times": ["a search for a fragment's poses with the learned potential PET-MAD (141 atoms): 882 s on 16 vCPUs (Intel Xeon).", "a search for a step's saddles with the learned potential PET-MAD (141 atoms): 1,533 s on 16 vCPUs (AMD EPYC).", "rev-vdW-DF2 search for a saddle and its ends in our DFT code, with the learned potential PET-MAD choosing the steps (141 atoms): 751 s on 16 vCPUs (AMD EPYC).", "rev-vdW-DF2 relaxation of a slab in our DFT code (112 atoms): 39 s on 16 vCPUs (AMD EPYC).", "rev-vdW-DF2 single point on a slab in our DFT code, with a search for lower electronic states, 3 runs (112 to 141 atoms): 21 to 549 s each on 16 vCPUs (AMD EPYC, Intel Xeon).", "r²SCAN+rVV10 single point on a slab in our DFT code, with a search for lower electronic states, 2 runs (112 to 141 atoms): 121 to 129 s each on 16 vCPUs (AMD EPYC).", "optB88-vdW single point on a slab in our DFT code, with a search for lower electronic states, 2 runs (112 to 141 atoms): 41 to 51 s each on 16 vCPUs (AMD EPYC).", "RPBE single point on a slab in our DFT code, with a search for lower electronic states, 2 runs (112 to 141 atoms): 27 to 50 s each on 16 vCPUs (AMD EPYC).", "searches for saddles and their ends with a learned potential, and not DFT (141 atoms): 24 s on one shared H100.", "rev-vdW-DF2 force constants of an adsorbate by finite differences in our DFT code, 5 runs (141 atoms): 615 to 1,117 s each on 16 vCPUs (AMD EPYC)."]}